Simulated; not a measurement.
{"formula": "NdCuOSe", "space_group": "P4/nmm", "property": "electric field gradients and quadrupole couplings", "method": {"name": "r²SCAN", "program": "our DFT code", "known_error": "In our tests on 74 crystals, 83 quadrupole couplings of various elements lay typically 10% from the measured ones, and within 25% four times in five, though small ones can be far off."}, "notes": ["The gradients are for atoms at rest. Vzz is the tensor's principal value of largest size. A coupling is the size of eQVzz/h, for the isotope's tabulated quadrupole moment Q (Stone, IAEA, INDC(NDS)-0833, 2021).", "Any hyperfine field from the 4f moments of Nd is left out.", "The remaining notes are on the crystal's structure and ground state.", "Nd is calculated as trivalent, with its 4f electrons held in the core, so their moment and levels are left out. Its PAW file is pslibrary's, regenerated with an added f projector that was set by agreement with VASP.", "r²SCAN puts Cu's and Ag's filled d levels too high, so such a compound's gap is typically 0.6 to 1.1 eV too narrow, and can close."], "structure": {"origin_choice": 2, "cell": {"a": 3.997, "c": 8.78}, "sites": [["Nd", "2c", 0.25, 0.25, 0.3628], ["Cu", "2a", 0.75, 0.25, 0], ["O", "2b", 0.75, 0.25, 0.5], ["Se", "2c", 0.25, 0.25, 0.8279]], "relaxed_in": "r²SCAN", "starting_structure": "a calculated one, made by putting other elements into a structure from the Materials Project or the Crystallography Open Database and relaxing it with the learned potential PET-OMat"}, "values": {"sites": {"Nd": {"Vzz_1e21_V_per_m2": null}, "Cu": {"Vzz_1e21_V_per_m2": -0.176, "asymmetry": 0.0, "Vzz_axis": "along c", "isotope": "63Cu", "quadrupole_coupling_size_MHz": 0.934, "highest_NQR_line_MHz": 0.467}, "O": {"Vzz_1e21_V_per_m2": 0.88, "asymmetry": 0.0, "isotope": "17O", "quadrupole_coupling_size_MHz": 0.543, "highest_NQR_line_MHz": 0.163}, "Se": {"Vzz_1e21_V_per_m2": -0.35, "asymmetry": 0.0}}}, "ground_state": {"method": "r²SCAN", "program": "our DFT code", "energy_above_hull_meV_per_atom": 0, "magnetic_order_without_4f_moments": "none"}, "notes_on_the_results": {"notes": ["In 10²¹ V/m², Vzz comes out as +9.5 (asymmetry 0.00) at Nd. That isn't given as a value, since the 4f electrons are frozen as a round shell, which leaves out their own gradient.", "By Löwdin's projections, Cu's d orbitals hold 9.85 electrons, and dxy + dx²−y² − (dxz + dyz)/2 − dz² is 0.00, with z along the axis of Vzz. These counts move charge from anions to cations, so they compare only between sites with like neighbours, and to about 0.03 electron. A positive imbalance makes Vzz more positive, but uneven p orbitals, which aren't counted, often outweigh it."]}, "run_times": {"this_property": ["Our DFT code, r²SCAN single point with electric field gradients (8 atoms, 294 k-points): 25 s on 4 vCPUs (Intel Xeon).", "Our DFT code, r²SCAN single point (8 atoms, 294 k-points): 19 s on 4 vCPUs (Intel Xeon).", "Together these used 2.9 vCPU-minutes."]}}